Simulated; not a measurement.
{"formula": "NiP3O9", "space_group": "P-1", "property": "altermagnetism and spin splitting", "method": {"name": "r²SCAN+U (U = 2.4 eV on Ni)", "program": "dft", "known_error": "Its classing of a given order agreed with a second analysis for all 137 antiferromagnets in our tests, so it is as sure as the calculated order and structure."}, "notes": ["The remaining notes are on the crystal's structure and ground state.", "In our tests on oxides, the gap in r²SCAN with a U missed measured ones by 0.5 eV on average, and was about as often too wide as too narrow.", "r²SCAN+U can choose the wrong magnetic order, or give one to a crystal that really has none."], "structure": {"cell": {"a": 6.505, "b": 6.957, "c": 7.311, "alpha": 75.08, "beta": 86.63, "gamma": 88.52}, "sites": [["Ni", "2i", 0.1362, 0.0878, 0.1348], ["P", "2i", 0.1272, 0.7614, 0.5449], ["P", "2i", 0.3098, 0.3866, 0.7579], ["P", "2i", 0.3548, 0.9676, 0.7777], ["O", "2i", 0.0575, 0.2415, 0.3263], ["O", "2i", 0.1123, 0.8282, 0.3367], ["O", "2i", 0.1579, 0.3405, 0.9264], ["O", "2i", 0.1739, 0.9318, 0.9207], ["O", "2i", 0.2228, 0.5378, 0.5805], ["O", "2i", 0.3106, 0.8802, 0.6042], ["O", "2i", 0.3565, 0.2032, 0.6725], ["O", "2i", 0.4399, 0.0968, 0.156], ["O", "2i", 0.4981, 0.535, 0.182]], "relaxed_in": "r²SCAN+U (U = 2.4 eV on Ni)", "starting_structure": "a calculated one from the Alexandria database"}, "values": {"is_altermagnet": false, "largest_spin_moment_within_a_sphere_μB": 1.81}, "ground_state": {"method": "r²SCAN+U", "program": "dft", "energy_above_hull_meV_per_atom": 90, "magnetic_order": "antiferromagnetic"}, "notes_on_the_results": {"notes": ["In the calculated order, spins are parallel out to 3.21 Å, and opposed in all of the Ni–Ni pairs at 5.26 Å and in all at 5.37 Å. The real crystal's pattern can be another.", "It isn't an altermagnet, since a translation takes one spin's atoms to the other's, which makes the two spins' bands the same at every k-point. None of the orders that were searched is one.", "The remaining notes are on the crystal's structure and ground state.", "Another structure of this formula, one from the Materials Project in space group P1, lies 29 meV per atom below the crystal."]}}